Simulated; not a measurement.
{"formula": "C6H3CsN2O6", "space_group": "P-1", "property": "refractive index and optical absorption", "method": {"name": "r²SCAN+rVV10 by independent particles, moved to HSE06's gap, without excitons, local fields, phonons or spin–orbit coupling", "program": "dft", "known_error": "In our tests on 54 crystals with direct gaps over 1.2 eV, it missed the refractive index measured below the gap by 3% on average, while Abbe numbers were about a quarter too high, and absorption near the edge was often only half the measured."}, "notes": ["Local fields, which are strong in a molecule or a molecular ion, would lower the index most along its bonds, and can halve the birefringence, though they hardly changed a carbonate's.", "The onsets share the error of HSE06's gap. In our tests on 150 semiconductors to which it gave 1 to 4 eV, HSE06 missed the measured gap by 0.3 eV on average, and was up to about 1 eV too narrow in ionic ones.", "Coordinates of k are in the reciprocal axes of the conventional cell.", "The remaining notes are on the crystal's structure and ground state.", "The gap in r²SCAN+rVV10 is typically 20 to 30% too narrow, by our tests."], "caution": "The crystal's structure or ground state is in some doubt; see the notes after the results.", "values": {"refractive_index_at_long_wavelengths": 2.0, "electronic_permittivity": 4.02, "refractive_index_at_589_nm": 2.28, "refractive_index_at_589_nm_by_polarisation": {"nearly perpendicular to the bc plane": 1.54, "at 26° from b": 2.08, "at 28° from c": 2.98}, "birefringence_at_long_wavelengths": 0.913, "birefringence_at_589_nm": 1.441, "abbe_number": null, "onset_of_direct_absorption_at_1_per_μm_eV": 2.42, "onset_above_band_gap_eV": 0.11, "onset_of_direct_absorption_at_10_per_μm_eV": 2.51, "direct_absorption_at_589_nm_per_μm": 0, "efficiency_of_an_ideal_solar_cell_0.5_μm_thick_by_direct_absorption_percent": 13.4}, "structure": {"cell": {"a": 6.763, "b": 7.523, "c": 9.287, "alpha": 92, "beta": 112.87, "gamma": 106.3}, "sites": [["Cs", "2i", 0.2164, 0.1225, 0.4013], ["C", "2i", 0.2116, 0.3797, 0.7914], ["C", "2i", 0.2149, 0.3481, 0.9434], ["C", "2i", 0.2427, 0.5756, 0.7654], ["C", "2i", 0.2527, 0.4861, 0.0599], ["C", "2i", 0.2708, 0.7133, 0.88], ["C", "2i", 0.2783, 0.6741, 0.0265], ["O", "2i", 0.1864, 0.2478, 0.6937], ["O", "2i", 0.2623, 0.4429, 0.2003], ["O", "2i", 0.2646, 0.8011, 0.6063], ["O", "2i", 0.2621, 0.5274, 0.525], ["O", "2i", 0.3039, 0.9762, 0.1009], ["O", "2i", 0.3341, 0.7899, 0.2756], ["N", "2i", 0.2554, 0.6367, 0.6243], ["N", "2i", 0.308, 0.8206, 0.1378], ["H", "2i", 0.1955, 0.2062, 0.9685], ["H", "2i", 0.2925, 0.5614, 0.2674], ["H", "2i", 0.2961, 0.8563, 0.8583]], "relaxed_in": "r²SCAN+rVV10", "starting_structure": "a measured one from the Crystallography Open Database"}, "ground_state": {"method": "r²SCAN+rVV10", "program": "dft", "energy_above_hull_meV_per_atom": 514, "magnetic_order": "none"}, "notes_on_the_results": {"notes": ["Every transition is moved up by 0.69 eV, which makes the least direct gap 2.42 eV, as in HSE06. The band gap in HSE06 is 2.31 eV, and without phonons nothing is absorbed between the two.", "The transition across r²SCAN+rVV10's least direct gap, at the zone-boundary point k = (0.5, 0, 0), is weak: its Kane energy 2|p|²/m is 0.37 eV, as a mean over polarisations. The first transition at that point whose mean Kane energy is 1 eV or more lies 1.22 eV higher. But absorption is strong just above that gap, so the transition across the least direct gap doesn't describe the edge.", "Some polarisation reaches 1 per μm at 2.42 eV, and at 3.08 eV all of them do, a spread of 0.67 eV. The first polarisation lies at 20° from c and the last at 40° from a, 88° apart.", "Up to 9 eV, the mean ε₂, smoothed, has 7 peaks, of which the lowest in energy and the most prominent are 3.6 at 3.1 eV, 7.2 at 3.6 eV, 2.0 at 5.0 eV and 1.4 at 8.5 eV.", "The mean index rises by 0.4486 from 656 to 486 nm, for an Abbe number of 2.9, which doesn't count, since the crystal absorbs at or near those wavelengths.", "Sunlight (AM1.5G) offers 8.8 mA/cm² above the band gap of 2.31 eV, of which a film 500 nm thick on a mirror, with no reflection at its front, absorbs 7.3 by direct transitions. With only the radiative loss of a perfect absorber with that gap, a film's efficiency would be 13.4%.", "The remaining notes are on the crystal's structure and ground state.", "Its volume ends 6% smaller than in the measured structure from which it began."]}, "run_times": {"this_property": ["HSE06 single point with band energies (36 atoms, 24 k-points, bands at 4 k-points): 38 s on 16 vCPUs (AMD EPYC).", "r²SCAN+rVV10 single point with independent-particle optics, 2 runs (36 atoms, 48 k-points): 36 s (1 k-point for the optics, 49 empty bands) and 4.1 min (95 empty bands) on 16 vCPUs (AMD EPYC).", "Together these used 85 vCPU-minutes."]}}